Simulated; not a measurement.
{"formula": "Ca3Al", "space_group": "Pnma", "property": "relaxed structure and formation energy", "method": {"name": "r²SCAN", "program": "dft", "known_error": "On alloys and other crystals with few anions or none in our tests, it missed measured formation enthalpies by 0.05 eV per atom and volumes by 1.5% on average. Its competing phases and elements may have used any of our builds. Put on one zero, their energies agreed within 0.13 meV per atom in nine of ten, but about one magnetic run in fifty ended in another state."}, "notes": ["A learned potential took the relaxation's first steps, and DFT finished it. No distortion of lower symmetry was looked for, except any that an order of spins or orbitals brings, so the crystal may be unstable against one.", "The states at the Fermi level are averaged over about 0.1 eV.", "A label such as Ca1 counts that element's sites, in the structure's order.", "The formation energy is relative to fcc Ca and fcc Al."], "structure": {"cell": {"a": 8.877, "b": 9.876, "c": 6.381}, "sites": [["Ca", "4c", 0.0298, 0.25, 0.0968], ["Ca", "8d", 0.1698, 0.0621, 0.6274], ["Al", "4c", 0.3741, 0.25, 0.9425]], "relaxed_in": "r²SCAN", "before_relaxation": {"source": "a calculated one from the Alexandria database", "space_group": "Pnma", "cell": {"a": 8.821, "b": 9.837, "c": 6.425}, "sites": [["Ca", "4c", 0.0302, 0.25, 0.1004], ["Ca", "8d", 0.1712, 0.061, 0.6281], ["Al", "4c", 0.3758, 0.25, 0.9399]]}}, "values": {"formation_energy_eV_per_atom": -0.141, "energy_above_hull_meV_per_atom": 29, "cohesive_energy_eV_per_atom": 2.6, "band_gap_eV": 0.0, "states_at_fermi_level_per_eV_per_atom": 0.29, "unenhanced_sommerfeld_coefficient_mJ_per_K2_per_mol_of_atoms": 0.69, "density_g_per_cm3": 1.75, "volume_Å3_per_atom": 34.96, "magnetic_order": "antiferromagnetic", "kind_of_order_is_decided_in_this_method": true, "net_moment_μB_per_formula_unit": 0.0, "dimensions_of_bonding": 3, "is_polar": false, "nearest_neighbours_Å": {"Ca–Al": 3.21}, "neighbours": {"Ca1": "3 Al (1 at 3.21, 1 at 3.25 and 1 at 3.71 Å, the nearest two 133° apart) and 10 Ca at 3.74 to 4.08 Å", "Ca2": "3 Al (1 at 3.25, 1 at 3.28 and 1 at 3.32 Å) and 9 Ca at 3.64 to 4.08 Å", "Al": "9 Ca at 3.21 to 3.71 Å"}, "lowest_mixture_of_other_formulas": [{"formula": "Ca8Al3", "space_group": "P-1", "share_of_atoms": 0.917, "formation_energy_eV_per_atom": -0.185, "structure_is_from": "the Materials Project"}, {"formula": "Ca", "share_of_atoms": 0.083}], "energy_above_that_mixture_meV_per_atom": 29}, "measured": ["Measured on Ca75Al25 (amorphous): Sommerfeld coefficient 2.11 mJ/(K²·mol of atoms) (low-temperature specific heat).", "Measured on Ca75Al25 (amorphous): density 1.8 g/cm³."], "notes_on_the_results": {"notes": ["The hull is built from a list of measured and predicted phases of these elements, in the same method. Most of those were relaxed by a learned potential and then loosely by DFT, which in a few left the potential's cell as it was. Unlike the crystal, the competing phases and elements weren't searched for opposed orders of spins that no one atom holds, which could lower some of them.", "Another structure of this formula, one built by analogy with a form of Ca₃Tl, in space group P6_3/mmc, lies 43 meV per atom above the crystal.", "The relaxed crystal is itself among the listed phases, one from Alexandria.", "Each spin is spread over several atoms or lies between them. The spin density's absolute value adds up to 0.82 μB per formula unit, and the moments within atomic spheres, without their signs, to 0.04. The state that counts as parallel spins has a net moment of 0.96 μB per formula unit. DFT often gives a metal weak moments that the real one lacks, so this one's may not be real.", "It has no gap, as the valence and conduction bands overlap, by at least 0.21 eV."]}, "run_times": {"relaxation_and_ground_state": ["The learned potential PET-MAD, first guess at the structure, which DFT may not use (16 atoms): 10 s on 4 vCPUs (Intel Xeon).", "r²SCAN single point, 4 runs (16 atoms): from 16 s (60 k-points, light settings) to 1.9 min (180 k-points, spin-polarised) on 4 vCPUs, summing to 4.7 min.", "r²SCAN single point, 34 runs (spin-polarised): from 11 s (16 atoms, 60 k-points, light settings) to 5.9 min (16 atoms, 180 k-points) on 16 vCPUs, summing to 37 min.", "r²SCAN relaxation, 2 runs (16 atoms, 72 k-points, spin-polarised): 47 s (4 steps) and 2.9 min (5 steps) on 16 vCPUs (Intel Xeon).", "r²SCAN relaxation, 3 runs (16 atoms): from 17 s (72 k-points, 2 steps) to 56 s (180 k-points, 2 steps) on 4 vCPUs, summing to 2.0 min.", "r²SCAN single point with band energies, 2 runs (16 atoms, 180 k-points, spin-polarised): 81 s (bands at 20 k-points) and 3.2 min (bands at 153 k-points) on 16 vCPUs (Intel Xeon).", "Together these used 13 vCPU-hours."]}}